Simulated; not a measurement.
{"formula": "Zr2MnB2", "space_group": "P4/mbm", "property": "electric field gradients and quadrupole couplings", "method": {"name": "r²SCAN", "program": "dft", "known_error": "In our tests on 74 crystals, none a known magnet or with a U, 83 quadrupole couplings lay typically 10% from the measured ones, but small ones can be far off, and in four salts with nearly degenerate d orbitals Fe's Mössbauer splittings were mostly 1.6 to 3 times too large."}, "notes": ["The gradients are for atoms at rest. Vzz is the tensor's principal value of largest size. A coupling is the size of eQVzz/h, for the isotope's tabulated quadrupole moment Q (Stone, IAEA, INDC(NDS)-0833, 2021).", "The remaining notes are on the crystal's structure and ground state.", "r²SCAN can give a metal moments that are too large, or that the real one lacks, and can choose the wrong order."], "caution": "Some of these results are doubtful; see the notes after them.", "values": {"sites": {"Zr": {"Vzz_1e21_V_per_m2": 7.74, "asymmetry": 0.58, "isotope": "91Zr", "quadrupole_coupling_size_MHz": 33.0, "highest_NQR_line_MHz": 9.35}, "Mn": {"Vzz_1e21_V_per_m2": 2.18, "asymmetry": 0.24, "isotope": "55Mn", "quadrupole_coupling_size_MHz": 17.4, "highest_NQR_line_MHz": 5.15}, "B": {"Vzz_1e21_V_per_m2": 0.43, "asymmetry": 0.16, "Vzz_axis": "at right angles to c", "isotope": "11B", "quadrupole_coupling_size_MHz": 0.421, "highest_NQR_line_MHz": 0.212}}}, "structure": {"cell": {"a": 6.157, "c": 3.539}, "sites": [["Zr", "4g", 0.1809, 0.6809, 0], ["Mn", "2b", 0, 0, 0.5], ["B", "4h", 0.3957, 0.8957, 0.5]], "relaxed_in": "r²SCAN", "starting_structure": "a calculated one from the Alexandria database"}, "ground_state": {"method": "r²SCAN", "program": "dft", "energy_above_hull_meV_per_atom": 134, "magnetic_order": "antiferromagnetic"}, "notes_on_the_results": {"notes": ["By Löwdin's projections, B's p orbital along the axis of Vzz holds 0.94 electrons, and the two across it 0.93 each on average. These counts move charge from anions to cations, so they compare only between sites with like neighbours, and to about 0.03 electron. In our tests an imbalance of under 0.2 electron followed the gradient poorly.", "At Zr and Mn, a coarser mesh of k-points may change the gradient by up to a quarter, or by 0.04 × 10²¹ V/m² where it is small.", "The gradients are those of the magnetic state, whose order, uneven filling of the orbitals or slight distortion can give a site a gradient or an asymmetry that the structure's symmetry forbids. Where it makes a site's atoms differ, the largest is given. Vzz runs from +0.34 to +0.43 at B and from +7.23 to +7.74 at Zr. An NQR line leaves out the hyperfine field of that order, which would split it.", "The remaining notes are on the crystal's structure and ground state.", "In its magnetic order, a distortion strains the crystal by up to 0.6%, which is averaged out in the structure that is given."]}, "run_times": {"this_property": ["r²SCAN single point with electric field gradients, 2 runs (20 atoms, spin-polarised): 23 s (350 k-points) and 78 s (720 k-points) on 16 vCPUs.", "r²SCAN single point (20 atoms, 350 k-points, spin-polarised): 50 s on 16 vCPUs (Intel Xeon).", "Together these used 40 vCPU-minutes."]}}